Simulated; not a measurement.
{"formula": "NdNiAl4", "space_group": "Cmcm", "property": "surface energy and work function", "of": {"face": "(0 1 0)", "termination": "half a plane of Al, with Al at 1.26 Å beneath it as cut"}, "method": {"name": "r²SCAN on a slab", "program": "our DFT code", "known_error": "In our r²SCAN tests, work functions were 0.2 eV too low on average and up to 0.7 (37 faces of 16 crystals), and five elements' mean surface energies within 21% of measurement; compounds' are untested."}, "notes": ["The surface stress is rough: in our test on one face of a metal, it went from 0.8 to 1.9 N/m with the mesh and the thickness.", "The cut leaves half of one plane on each side, and a face that ends in a whole plane can have very different values.", "The cut breaks 22.1 Al–Al (2.92 to 3.04 Å) and 22.1 Nd–Al (3.05 to 3.19 Å) bonds per nm², for the two new faces together.", "The slab is bare and stoichiometric. A learned potential (PET-OMat) chose its cut and starting positions, from which r²SCAN relaxed it. A reconstruction may have been missed, and no other thickness was tried.", "The remaining notes are on the crystal's structure and ground state.", "Nd is calculated as trivalent, with its 4f electrons held in the core, so their moment and levels are left out. Its PAW file is pslibrary's, regenerated with an added f projector that was set by agreement with VASP."], "caution": "The crystal's structure or ground state is in some doubt; see the notes after the results.", "values": {"surface_energy_J_per_m2": 1.34, "work_function_eV": 4.03, "tensile_surface_stress_averaged_over_directions_N_per_m": 0.0, "outer_atoms_move_out_from_slab_middle_A": {"Al": -0.34}}, "structure": {"cell": {"a": 4.101, "b": 15.723, "c": 6.607}, "sites": [["Nd", "4c", 0, 0.3859, 0.25], ["Ni", "4c", 0, 0.7255, 0.25], ["Al", "4a", 0, 0, 0], ["Al", "4c", 0, 0.5799, 0.25], ["Al", "8f", 0, 0.192, 0.0539]], "relaxed_in": "r²SCAN", "starting_structure": "a calculated one from the Materials Project", "slab": {"atoms": 48, "thickness_A": 15.7, "surface_cell": {"a": 6.61, "b": 8.2, "gamma": 90.0}}}, "ground_state": {"method": "r²SCAN", "program": "our DFT code", "energy_above_hull_meV_per_atom": 5, "magnetic_order_without_4f_moments": "none"}, "notes_on_the_results": {"notes": ["Another cut of this face gives 1.42 J/m², as the mean of its two sides.", "The remaining notes are on the crystal's structure and ground state.", "Learned potentials relaxed some other structures of this formula and put them higher, and DFT didn't calculate them, so one may still be lower."]}, "run_times": {"this_property": ["The learned potential PET-OMat, first guess at the structure, which DFT may not use (12 atoms): 14 s on 4 vCPUs (AMD EPYC).", "The learned potential PET-OMat, screening and relaxations of candidate slabs, 3 runs (at most 112 atoms): from 40 s (1 face) to 2.8 min (14 faces) on 16 vCPUs (Intel Xeon), summing to 4.2 min.", "Our DFT code, r²SCAN relaxation in a fixed cell, 4 runs (cell with vacuum): from 26 s (24 atoms, 54 k-points, 4 steps) to 99 s (60 atoms, 20 k-points, 6 steps) on 16 vCPUs (Intel Xeon), summing to 3.6 min.", "Our DFT code, r²SCAN single point, 8 runs: from 29 s (12 atoms, 1,134 k-points) to 2.1 min (60 atoms, 42 k-points, cell with vacuum) on 16 vCPUs (Intel Xeon), summing to 8.0 min.", "Together these used 4.2 vCPU-hours.", "These runs were for 4 cuts of its faces together."]}}